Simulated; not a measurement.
{"formula": "LaRhSi", "space_group": "Pnma", "property": "relaxed structure and formation energy", "method": {"name": "r²SCAN", "program": "dft", "known_error": "On alloys and other crystals with few anions or none in our tests, it missed measured formation enthalpies by 0.05 eV per atom and volumes by 1.5% on average. Its competing phases and elements may have used any of our builds. Put on one zero, their energies agreed within 0.13 meV per atom in nine of ten, but about one magnetic run in fifty ended in another state."}, "notes": ["A learned potential took the relaxation's first steps, and DFT finished it. No distortion of lower symmetry was looked for, except any that an order of spins or orbitals brings, so the crystal may be unstable against one.", "The hull is built from a list of measured and predicted phases of these elements, in the same method. Most of those were relaxed by a learned potential and then loosely by DFT, which in a few left the potential's cell as it was.", "In our tests the cohesive energies of 22 transition metals missed by 0.4 eV per atom on average, and a compound carries its elements' errors in proportion.", "The formation energy is relative to double hcp La, fcc Rh and diamond Si."], "caution": "Some of these results are doubtful; see the notes after them.", "structure": {"cell": {"a": 7.489, "b": 4.528, "c": 6.91}, "sites": [["La", "4c", 0.0193, 0.25, 0.1644], ["Rh", "4c", 0.3646, 0.25, 0.9214], ["Si", "4c", 0.186, 0.25, 0.6122]], "relaxed_in": "r²SCAN", "before_relaxation": {"source": "a calculated one from the Open Quantum Materials Database", "space_group": "Pnma", "cell": {"a": 7.497, "b": 4.512, "c": 6.962}, "sites": [["La", "4c", 0.0179, 0.25, 0.1658], ["Rh", "4c", 0.3626, 0.25, 0.9229], ["Si", "4c", 0.1882, 0.25, 0.6105]]}}, "values": {"formation_energy_eV_per_atom": -0.977, "energy_above_hull_meV_per_atom": 77, "cohesive_energy_eV_per_atom": 5.66, "band_gap_eV": 0.0, "states_at_fermi_level_per_eV_per_atom": 0.22, "unenhanced_sommerfeld_coefficient_mJ_per_K2_per_mol_of_atoms": 0.53, "density_g_per_cm3": 7.65, "volume_Å3_per_atom": 19.52, "magnetic_order": "none", "dimensions_of_bonding": 3, "is_polar": false, "nearest_neighbours_Å": {"Rh–Si": 2.42, "La–Rh": 3.01}, "neighbours": {"La": "4 Rh (2 at 3.01, 1 at 3.08 and 1 at 3.09 Å), 6 Si (3 at 3.14, 2 at 3.18 and 1 at 3.34 Å) and 4 La (2 at 3.22 and 2 at 3.93 Å) [2 more Rh at 3.71 Å]", "Rh": "4 Si (1 at 2.42, 1 at 2.52 and 2 at 2.65 Å) and 4 La (2 at 3.01, 1 at 3.08 and 1 at 3.09 Å)", "Si": "4 Rh (1 at 2.42, 1 at 2.52 and 2 at 2.65 Å) and 6 La (3 at 3.14, 2 at 3.18 and 1 at 3.34 Å)"}, "shortest_distances_of_other_pairs_Å": {"Rh–Rh": 3.23, "Si–Si": 3.91}, "lowest_mixture_of_other_formulas": [{"formula": "La3Rh4Si4", "space_group": "Immm", "share_of_atoms": 0.611, "formation_energy_eV_per_atom": -1.076, "structure_is_by_analogy": true}, {"formula": "La3Rh3Si2", "space_group": "Pnma", "share_of_atoms": 0.222, "formation_energy_eV_per_atom": -0.99, "structure_is_from": "the Materials Project"}, {"formula": "La3RhSi2", "space_group": "Pnma", "share_of_atoms": 0.167, "formation_energy_eV_per_atom": -0.852, "structure_is_from": "Alexandria"}], "energy_above_that_mixture_meV_per_atom": 43}, "measured": ["Measured on LaRhSi (cubic, P213): band gap 0 eV (a metal, no gap)."], "notes_on_the_results": {"notes": ["The states at the Fermi level are averaged over about 0.1 eV. Its bands overlap so little that this average may be what gives it most of them, so they and the Sommerfeld coefficient are only rough.", "The crystal lies 77 meV per atom above another structure of this formula, one from the Materials Project in space group P2_13. That structure has a formation energy of −1.054 eV per atom and 21.8 Å³ per atom, and is listed with 12 atoms in its primitive cell. On its own mesh of k-points, that structure's gap is zero in r²SCAN. The Materials Project or the COD lists a sample in that space group.", "The relaxed crystal is itself among the listed phases, one built by analogy with a form of YRhSi.", "No lower state came from starting with parallel spins.", "It has no gap, as the valence and conduction bands overlap, by at least 0.17 eV."]}, "run_times": {"relaxation_and_ground_state": ["The learned potential PET-MAD, first guess at the structure, which DFT may not use (12 atoms): 21 s on 4 vCPUs (AMD EPYC).", "r²SCAN single point, 4 runs (12 atoms): from 13 s (144 k-points, light settings) to 33 s (144 k-points, spin-polarised, light settings) on 4 vCPUs (Intel Xeon), summing to 98 s.", "r²SCAN single point (12 atoms, 400 k-points): 5 s on 16 vCPUs (AMD EPYC).", "r²SCAN relaxation (12 atoms, 160 k-points, 8 steps): 8 s on 16 vCPUs (AMD EPYC).", "r²SCAN single point with band energies, 3 runs (12 atoms, 180 k-points): from 14 s (bands at 527 k-points) to 17 s (bands at 198 k-points) on 16 vCPUs, summing to 46 s.", "r²SCAN single point with band energies (12 atoms, 180 k-points, bands at 15 k-points): 24 s on 4 vCPUs (Intel Xeon).", "Together these used 25 vCPU-minutes."]}}